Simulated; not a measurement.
{"formula": "CuCr3(PO4)4", "space_group": "Pm", "property": "effective masses", "method": {"name": "r²SCAN+U without spin–orbit coupling or phonons, as the bare bands' conductivity masses, averaged over each edge's carriers at 300 K", "program": "The DFT code and BoltzTraP2 26.3.1", "known_error": "Our tests don't cover masses that fail their checks, or that are from a gap under 0.1 eV."}, "notes": ["Carrier masses, by BoltzTraP2 on the DFT code's bands in r²SCAN+U without spin–orbit coupling, whose gap is 0.07 eV. They are averaged over the carriers in all of a band edge's valleys at 300 K, with one relaxation time. Below, k is in the reciprocal axes of the conventional cell. The figures in these notes are only a guide, and aren't given as values.", "Values are capped at 50 mₑ. A heavier mass is only rough, and the interpolation's noise can make it far too light.", "These masses can depend strongly on the U, and with the same U two codes differed by a quarter in one of our tests. Real carriers in such a crystal may hop as small polarons, which are left out.", "The remaining notes are on the crystal's structure and ground state.", "r²SCAN binds monovalent Cu in oxides too weakly against divalent Cu and the metal, by about 0.1 eV for each Cu atom in our test against measurement. So it makes Cu₂O unstable against CuO and Cu, though the real one is stable.", "r²SCAN+U can choose the wrong magnetic order, or give one to a crystal that really has none."], "caution": "Some of these results are doubtful; see the notes after them.", "values": {"electron_mass_mₑ": null, "hole_mass_mₑ": null}, "structure": {"cell": {"a": 4.689, "b": 5.628, "c": 9.693, "beta": 90.45}, "sites": [["Cu", "1a", -0.0637, 0, 0.0265], ["Cr", "1a", 0.3207, 0, 0.5295], ["Cr", "1b", 0.4288, 0.5, 0.0697], ["Cr", "1b", 0.8196, 0.5, 0.5683], ["P", "1a", 0.4801, 0, 0.2101], ["P", "1a", 0.7611, 0, 0.7131], ["P", "1b", 0.2545, 0.5, 0.3853], ["P", "1b", 0.9943, 0.5, 0.8884], ["O", "1a", 0.0781, 0, 0.6875], ["O", "1a", 0.1598, 0, 0.1898], ["O", "1a", 0.5475, 0, 0.3633], ["O", "1a", 0.6968, 0, 0.8648], ["O", "1b", 0.0512, 0.5, 0.7354], ["O", "1b", 0.1879, 0.5, 0.2328], ["O", "1b", 0.5724, 0.5, 0.4099], ["O", "1b", 0.6777, 0.5, 0.9148], ["O", "2c", 0.1021, 0.2891, 0.4632], ["O", "2c", 0.1549, 0.2906, 0.9636], ["O", "2c", 0.6293, 0.215, 0.1369], ["O", "2c", 0.6055, 0.2106, 0.6344]], "relaxed_in": "r²SCAN+U (U = 1 eV on Cr)", "starting_structure": "a calculated one from the Alexandria database"}, "ground_state": {"method": "r²SCAN+U", "program": "dft", "energy_above_hull_meV_per_atom": 41, "magnetic_order": "ferrimagnetic", "kind_of_order_is_decided_in_this_method": false}, "notes_on_the_results": {"notes": ["Electrons, whose edge lies at the zone-boundary point k = (0, 0.5, 0): 2.66 mₑ along b, 5.78 along a and 180 along c, with a harmonic mean of 5.41. Their density-of-states mass, that of one band with both spins which would hold as many carriers as all their valleys do, is 3.59 mₑ. At the edge's own wavevector, the next band of its spin lies 1.02 eV higher. Among the states within 0.1 eV of the edge, that vertical distance falls to about 0.81 eV. The other spin's edge lies about 3.65 eV higher.", "Holes, whose edge lies at the zone-boundary point k = (0, 0.5, 0): 3.17 mₑ along b, 3.94 along a and 4.43 along c, with a harmonic mean of 3.78. Their density-of-states mass, that of one band with both spins which would hold as many carriers as all their valleys do, is 2.52 mₑ. At the edge's own wavevector, the next band of its spin lies 0.10 eV lower. Among the states within 0.1 eV of the edge, that vertical distance falls to zero. The other spin's edge lies about 0.68 eV lower.", "With a gap under 0.1 eV the masses are unsure, since a slight error in the levels could close it, or change a light mass greatly.", "The remaining notes are on the crystal's structure and ground state.", "The magnetic order is undecided, since the lowest states are too close to rank with confidence.", "The crystal has moments on Cu, which has no U, and in our tests on such compounds so narrow a gap in r²SCAN+U was typically a seventh of HSE06's."]}, "run_times": {"this_property": ["r²SCAN+U single point with band energies, 5 runs (24 atoms, 360 k-points, spin-polarised): from 83 s (bands at 66 k-points) to 2.2 min (bands at 320 k-points) on 16 vCPUs (AMD EPYC), summing to 9.5 min.", "BoltzTraP2, band interpolation and Boltzmann transport (24 atoms, 7 bands, 539 irreducible k-points): 8 s on 4 vCPUs (AMD EPYC).", "Together these used 2.5 vCPU-hours."]}}